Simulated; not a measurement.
{"formula": "HfV2", "space_group": "P6_3/mmc", "property": "altermagnetism and spin splitting", "method": {"name": "r²SCAN", "program": "dft", "known_error": "Its classing of a given order agreed with a second analysis for all 137 antiferromagnets in our tests, so it is as sure as the calculated order and structure."}, "notes": ["The values leave out spin–orbit coupling.", "The remaining notes are on the crystal's structure and ground state.", "r²SCAN can give a metal moments that are too large, or that the real one lacks, and can choose the wrong order.", "r²SCAN's large moments on V made several metals' volumes over 5% too large in our tests."], "caution": "The crystal's structure or ground state is in some doubt; see the notes after the results.", "values": {"is_altermagnet": false, "largest_spin_moment_within_a_sphere_μB": 1.57, "best_other_order_less_best_altermagnet_meV_per_magnetic_atom": -15}, "structure": {"cell": {"a": 5.301, "c": 8.222}, "sites": [["Hf", "4f", "1/3", "2/3", 0.0626], ["V", "2a", 0, 0, 0], ["V", "6h", 0.8287, 0.6574, 0.25]], "relaxed_in": "r²SCAN", "starting_structure": "a calculated one from the Open Quantum Materials Database"}, "ground_state": {"method": "r²SCAN", "program": "dft", "energy_above_hull_meV_per_atom": 21, "magnetic_order": "antiferromagnetic", "kind_of_order_is_decided_in_this_method": false}, "notes_on_the_results": {"notes": ["In the calculated order, spins are opposed in 2/3 of the V2–V2 pairs at 2.58 Å and in all of the V1–V2 pairs at 2.59 Å. An element's sites are numbered as they come in the structure. The real crystal's pattern can be another.", "It isn't an altermagnet, since a translation takes one spin's atoms to the other's, which makes the two spins' bands the same at every k-point. Of the orders that were searched, the best altermagnet lies 15 meV per V higher. That compares the best order of each sort on the structure and k-points of the search's rougher runs, and so leaves out what each gains by relaxing.", "The remaining notes are on the crystal's structure and ground state.", "The magnetic order is undecided, since the lowest states are too close to rank with confidence.", "In its magnetic order, a distortion strains the crystal by up to 0.8% and shifts atoms by up to 0.04 Å, which is averaged out in the structure that is given."]}}